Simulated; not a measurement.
{"step": "Ni(tmeda)* → Ni* + tmeda*", "abbreviations": {"tmeda": "tetramethylethylenediamine, C6H16N2"}, "face": "Ni(111)", "about": "Part of a network of reactions for the thermal atomic layer deposition of Ni on itself. The slab was cut from the crystal at rev-vdW-DF2's lattice (a = 3.497 Å), and is 6.1 Å thick, with its lowest 50% of atoms held. It's a magnet in rev-vdW-DF2, with up to 0.7 μB on an atom, and the learned potentials that proposed its structures take no spin. In rev-vdW-DF2's tests of this slab with Cl, CO and an adatom, a finer k-mesh than the energies' moved an energy of adsorption by up to 0.01 eV (0.8%), a wider cell (where the site was the same) by 0.007 eV (0.4%), and more held layers by 0.01 eV (0.6%), where the percentages are of those energies' mean size. r²SCAN+rVV10 makes the clean slab a stronger magnet than rev-vdW-DF2 does (0.81 μB an atom against 0.65), and can stand apart on it: counted from CH₄ and H₂, it puts a C atom 0.48 eV higher, against at most 0.13 on the pure metals without spin.", "method": "Plane-wave PAW DFT in our DFT code. rev-vdW-DF2 made the structures and vibrations, from starts that learned potentials proposed, and r²SCAN+rVV10, optB88-vdW and RPBE are single points on those structures. optB88-vdW is close kin to rev-vdW-DF2, so their agreement shows little, and RPBE has no dispersion, so it binds large fragments too weakly. A star marks what is adsorbed. Each fragment is alone in its cell on a clean face, where a film that grows is crowded and rough. Energies are electronic, with no zero-point energy unless they say so. The slab is Ni64, with its lowest 32 atoms held, in a cell of 0.85 nm² by 25 Å, with a dipole correction. Its k-mesh is 2×2 shifted for structures and 3×3 shifted for energies, which are extrapolated from a Gaussian smearing of 0.2 eV. Each energy had a search for lower electronic states. rev-vdW-DF2's also tested for a magnet, and the other methods have spin only where it found one. Wavenumbers are with the slab held still, so by the reduced mass the stretch of a bond to one of its atoms is too low, by up to about half where that atom is much the lighter. Reactants and products are each at their lowest found, and apart, from runs that aren't among those timed here. Atoms count as bonded within 1.22 times the sum of their covalent radii plus 0.1 Å, and hollows of different stacking aren't told apart.", "search": "The learned potential PET-MAD began 64 scans, and refined the lowest. Another learned potential climbed from 32 copies of the lowest tops. DFT tried 2 of the lowest paths, and a lower one may exist. Moves between sites and conformers are taken to be faster than the step. One calculator jumped between all these structures, which is the likely cause of any warning on its trajectory's energy.", "known_errors": ["Against 15 barriers of small molecules on Ru, Rh, Ir and NiAl, derived from measurements (three are those of functionals that match molecular beams, one of them RPBE), the mean absolute error was 0.41 eV (46% of the mean size) in rev-vdW-DF2, 0.50 (55%) in r²SCAN+rVV10, 0.35 (39%) in optB88-vdW and 0.16 (18%) in RPBE. On average rev-vdW-DF2 put the 7 from the gas 0.56 eV (77%) too low, the 5 splittings on the surface 0.29 eV (31%) too low and the 3 recombinations 0.28 eV (22%) too high. In rev-vdW-DF2, 29 differences between them of over 0.2 eV (0.87 on average) were 58% off, and 86% had the right sign. So rev-vdW-DF2 missed our pass mark (0.2 eV and 25%, with differences under 50% off and 85% right in sign). RPBE met it. Trends between faces are barely tested. No measured case had a halogen, a precursor or a large ligand, or was on Mo or a silicide.", "In all 26 whole reactions that were checked against tabulated enthalpies (of metal halides, carbonyls and RuO₄), all four methods put the way from the gaseous precursor to the film too far uphill, by a mean 1.6 to 1.9 eV a molecule (47% to 57% of the mean size). Their spread doesn't show this error, and how it's shared among the steps is unknown.", "A random 162 steps were searched again on PET-MAD alone, about three times as hard and from another seed. In rev-vdW-DF2 its top was over 0.1 eV lower (about 14% of a typical barrier) in 24, and that much higher in 11. Only 10 of the lower ones were converged saddles that lead to the products, and those were at most 0.5 eV lower.", "As a test of the program alone, VASP made r²SCAN+rVV10 single points on the same structures for 1099 steps of smaller fragments without spin. Its barriers differed from our DFT code's by a mean 0.004 eV (0.6% of their mean size), and by at most 0.03."], "outcome": "The top is a saddle that was converged on DFT's forces, with a negative curvature along its mode. DFT relaxations from its two sides gave the structures before and after it. Those could stop at 0.05 eV/Å, so either may be a shelf and no true minimum. It's the highest point of a path of several stages, not all of which DFT followed.", "reaction_energy_eV": {"rev-vdW-DF2": 0.96, "r²SCAN+rVV10": 0.9, "optB88-vdW": 0.95, "RPBE": 1.5, "range": "0.60 eV, 56% of their mean size (0.06 eV without RPBE)", "signs": "agree"}, "in_rev-vdW-DF2": {"apart": {"Ni(tmeda)*": "Ni to 3 Ni", "Ni*": "Ni to 3 Ni", "tmeda*": "N to 1 Ni (×2)"}, "along_the_path": {"before": {"eV_against_the_top_on_the_structures_mesh": -1.13, "parting_Ni1–N6_Å": 2.0, "bonded": "Ni to 3 Ni; N to 1 Ni"}, "top": {"eV_against_the_top_on_the_structures_mesh": 0.0, "parting_Ni1–N6_Å": 2.83, "bonded": "Ni to 3 Ni; N to 1 Ni"}, "after": {"eV_against_the_top_on_the_structures_mesh": -0.5, "parting_Ni1–N6_Å": 5.04, "bonded": "Ni to 3 Ni; N to 1 Ni (×2)"}}, "at_the_top": {"bonds_to_the_slab_Å": {"Ni1–Ni(s)": [2.27, 2.28, 2.32], "N17–Ni(s)": [2.24]}, "own_bonds_Å": {"C2–N6": 1.46, "N6–C7": 1.45, "N6–C11": 1.46, "C11–C14": 1.53, "C14–N17": 1.5, "N17–C18": 1.48, "N17–C22": 1.48}, "bader_charge_e": 0.11, "bader_charges_e": {"Ni1": 0.09, "C2": 0.33, "N6": -0.96, "C7": 0.34, "C11": 0.33, "C14": 0.28, "N17": -0.91, "C18": 0.27, "C22": 0.29}, "work_function_eV": {"clean": 5.33, "with_it": 3.46}, "d_band_centre_of_the_bonded_atoms_when_clean_eV": -1.46, "moment_of_the_cell_μB": {"clean": 41.45, "with_it": 41.88}, "largest_move_of_a_slab_atom_Å": 0.29, "wavenumbers_cm-1": "62i 47 61 62 88 96 110 129 145 166 189 196 226 238 262 275 308 327 332 346 436 450 484 503 754 805 852 962 1000 1010 1035 1037 1058 1072 1087 1124 1136 1144 1188 1212 1243 1256 1289 1325 1364 1369 1376 1391 1400 1408 1413 1417 1423 1430 1432 1438 1441 1449 1457 2665 2724 2784 2807 2817 2850 2865 2874 2908 2942 2978 2980 2981 3003 3022 3023"}}, "run_times": ["a search for a fragment's poses with the learned potential PET-MAD (89 atoms): 557 s on 16 vCPUs (AMD EPYC).", "a search for a step's saddles with the learned potential PET-MAD (89 atoms): 6,492 s on 16 vCPUs (Intel Xeon).", "rev-vdW-DF2 search for a saddle and its ends in our DFT code, with the learned potential PET-MAD choosing the steps (89 atoms): 3,938 s on 16 vCPUs (AMD EPYC).", "rev-vdW-DF2 relaxation of a slab in our DFT code (64 atoms): 78 s on 16 vCPUs (AMD EPYC).", "rev-vdW-DF2 single point on a slab in our DFT code, with a search for lower electronic states, 3 runs (64 to 89 atoms): 123 to 237 s each on 16 vCPUs (AMD EPYC).", "r²SCAN+rVV10 single point on a slab in our DFT code, with a search for lower electronic states, 2 runs (64 to 89 atoms): 859 to 2,020 s each on 16 vCPUs (AMD EPYC, Intel Xeon).", "optB88-vdW single point on a slab in our DFT code, with a search for lower electronic states, 2 runs (64 to 89 atoms): 217 to 463 s each on 16 vCPUs (AMD EPYC, Intel Xeon).", "RPBE single point on a slab in our DFT code, with a search for lower electronic states, 2 runs (64 to 89 atoms): 187 to 790 s each on 16 vCPUs (Intel Xeon).", "searches for saddles and their ends with a learned potential, and not DFT (89 atoms): 28 s on one shared H100.", "rev-vdW-DF2 force constants of an adsorbate by finite differences in our DFT code, 5 runs (89 atoms): 668 to 2,493 s each on 16 vCPUs (AMD EPYC, Intel Xeon)."]}